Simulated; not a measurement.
{"material": "an amorphous solid of 38.7% Si₃N₄, 61.3% AlN by moles", "nominal_atomic_percent": {"Al": 15.57, "N": 54.92, "Si": 29.51}, "how_its_cells_were_made": "The learned potential PET-MAD-S 1.6 cooled 6 melts of about 102 atoms (starting temperature 3800 to 4300 K) at 83 to 94 K/ps, with its pressure corrected to DFT's, to 45% of their starting temperature, and then to 300 K in a few ps. VASP, in r²SCAN+rVV10 without spin, then relaxed each glass's atoms and volume at 0 K. Springs kept the hot anions from pairing. So fast a quench leaves more disorder than a real glass has, and the composition may really crystallise or unmix.", "cell": "Number 2 of 6. One cell's values scatter about the glass's.", "atoms_in_the_cell": {"Al": 16, "N": 56, "Si": 30}, "structure": {"method": "A learned potential's quench, last relaxed in r²SCAN+rVV10 by our DFT code.", "cubic_cell_side_angstrom": 10.393, "positions_angstrom": {"Al": [[5.46, 6.83, 5.53], [7.99, 5.33, 4.79], [7.98, 2.38, 5.72], [1.91, 8.41, 8.53], [7.27, 6.82, 7.51], [7.22, 9.32, 9.46], [4.28, 9.43, 8.58], [7.17, 2.31, 2.3], [0.56, 3.28, 0.72], [8.3, 0.1, 4.04], [6.44, 7.2, 2.82], [5.6, 4.16, 4.61], [1.59, 8.09, 1.84], [6.39, 2.72, 9.71], [4.14, 8.25, 0.63], [5.79, 4.67, 1.56]], "N": [[1.78, 5.58, 10.17], [2.52, 1.09, 5.58], [4.79, 2.04, 10.36], [2.62, 9.58, 0.78], [7.98, 7.89, 3.52], [9.36, 3.05, 6.78], [5.62, 3.31, 2.95], [3.77, 4.08, 1.29], [8.53, 8.5, 0.67], [6.49, 6.35, 1.2], [0.51, 7.88, 9.59], [1.93, 8.62, 6.66], [6.35, 0.01, 4.39], [9.02, 9.43, 5.49], [0.28, 0.7, 6.95], [6.16, 5.87, 4.11], [5.24, 10.35, 7.3], [8.16, 2.04, 3.91], [7.05, 7.53, 9.1], [1.45, 0.94, 2.51], [2.88, 2.91, 3.87], [0.1, 7.27, 2.52], [1.65, 3.44, 6.54], [7.09, 3.92, 5.66], [9.76, 3.47, 9.69], [7.58, 0.77, 6.66], [9.74, 2.39, 1.85], [1.15, 4.69, 2.19], [3.15, 6.9, 1.84], [7.86, 4.7, 8.45], [9.41, 10.02, 2.68], [4.11, 0.87, 2.65], [3.85, 4.44, 8.94], [6.04, 2.82, 7.93], [7.16, 3.62, 0.72], [0.27, 2.22, 4.56], [9.09, 5.91, 0.09], [5.08, 8.58, 2.58], [3.53, 7.63, 9.2], [2.05, 2.24, 10.33], [9.33, 4.68, 3.7], [2.46, 10.26, 8.53], [8.44, 6.53, 6.07], [3.8, 7.24, 4.9], [2.4, 8.96, 3.33], [6.93, 0.89, 9.45], [6.57, 8.23, 6.09], [5.65, 5.69, 7.11], [0.17, 5.41, 7.95], [2.74, 5.95, 7.18], [0.21, 0.12, 0.18], [8.87, 9.52, 8.5], [6.56, 0.64, 1.76], [5.27, 9.46, 10.15], [1.17, 6.03, 5.08], [4.29, 3.79, 5.92]], "Si": [[1.23, 5.12, 6.61], [7.71, 7.0, 0.15], [3.53, 3.12, 10.17], [2.98, 2.83, 5.59], [4.18, 4.8, 7.26], [9.14, 10.23, 7.01], [8.18, 7.99, 5.26], [10.27, 0.74, 1.79], [2.74, 10.29, 2.34], [3.01, 5.98, 9.02], [5.69, 0.62, 0.29], [9.48, 4.06, 8.1], [6.28, 9.91, 5.99], [9.16, 8.37, 2.39], [9.76, 9.14, 9.89], [0.32, 5.69, 3.34], [1.84, 10.36, 6.78], [2.48, 5.34, 1.4], [0.2, 6.18, 9.58], [6.69, 4.23, 7.28], [4.05, 2.67, 2.66], [6.36, 1.17, 7.85], [8.41, 4.38, 10.18], [2.33, 7.2, 5.76], [5.54, 10.29, 2.93], [1.72, 1.62, 4.01], [1.86, 0.5, 10.09], [9.57, 2.97, 3.47], [0.36, 2.29, 6.28], [3.67, 7.86, 3.33]]}}, "density": {"method": "The volume that VASP's r²SCAN+rVV10 gave after the learned potential's quench.", "known_error": "It was 4% from the measured density (root mean square) in 45 oxide glasses and dense films.", "g_per_cm3": 3.05}, "thermal_conductivity": {"method": "Calculated by the harmonic theory of Allen and Feldman, in r²SCAN+rVV10 without spin, by our plane-wave PAW DFT code. That relaxed the cell's atoms again at its volume, to 0.003 eV/Å, and found its force constants by perturbation theory, at 500 eV and Γ. They were interpolated to 4×4×4 wavevectors, with the long-ranged forces of the Born charges. A mode's diffusivity sums its couplings to the others by the heat flux, and we gave that sum's delta function a Gaussian's standard deviation of 1.8 meV, which is four spacings of the lower half of the modes. The modes have Bose–Einstein statistics, and the structure is frozen at every temperature. Anharmonicity, the long free paths of sound waves, any electrons' heat and a film's interfaces are left out.", "known_error": "It usually reads low, and it failed its check on films. For about 55 bulk oxide glasses at room temperature, it gave a median 0.8 of the measured value, and 0.65 to 1.1 for eight in ten. About a quarter of those were measured as diffusivities, which we multiplied by our own heat capacities. For 19 oxide and nitride films the median was 0.8 too, but that range was 0.5 to 1.6, and it predicted the changes between one laboratory's films no better than assuming none. In–Zn and In–Ga–Zn oxides read 0.45 to 0.75, and no oxide of Hf or Zr could be checked. Other temperatures are nearly unchecked, and the cold values can be much lower still, as Si₃N₄'s was at 100 K.", "cautions": ["Some of these results are doubtful; see the notes after them."], "at_300_k_w_per_m_k": 1.41, "along_x_y_and_z_at_300_k_w_per_m_k": [1.3, 1.52, 1.41], "by_temperature_w_per_m_k": {"100 K": 0.517, "150 K": 0.837, "200 K": 1.08, "250 K": 1.27, "300 K": 1.41, "400 K": 1.59, "500 K": 1.71, "600 K": 1.78}, "notes_on_the_results": {"cautions": ["In this cell, halving or doubling the Gaussian changes the value at 100 K by 16%."]}}, "dielectric_response": {"method": "Perturbation theory in r²SCAN+rVV10 by our DFT code, on a shifted 2×2×2 mesh, with the ions' part from the harmonic modes at Γ. One soft mode can dominate that part in a cell.", "known_error": "These weren't themselves checked against measurements. In 356 oxide cells both constants were a median 2% above those of a method in VASP, whose static constant erred by about 25% against measured oxides. That one was 1.6 to 1.8 times too high for five of nine films with much La or Zr, and only 0.4 to 0.6 of the four highest measured constants, those of Nb₂O₅, SrTa₂O₆, LaLuO₃ and a bismuth borate.", "electronic_dielectric_constant": 4.2, "static_dielectric_constant": 10.3, "mean_born_charges_e": {"Al": 2.78, "N": -2.51, "Si": 3.21}}, "run_times": ["r²SCAN+rVV10 relaxation, perturbation theory with a field and Allen–Feldman sums in our DFT code (102 atoms): 379 s on 16 vCPUs (AMD EPYC)."]}